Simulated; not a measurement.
{"formula": "Ca3MgAg2", "space_group": "P4/mmm", "property": "relaxed structure and formation energy", "method": {"name": "r²SCAN", "program": "dft", "known_error": "On alloys and other crystals with few anions or none in our tests, it missed measured formation enthalpies by 0.05 eV per atom and volumes by 1.5% on average. Its competing phases and elements may have used any of our builds. Put on one zero, their energies agreed within 0.13 meV per atom in nine of ten, but about one magnetic run in fifty ended in another state."}, "notes": ["A learned potential took the relaxation's first steps, and DFT finished it. No distortion of lower symmetry was looked for, except any that an order of spins or orbitals brings, so the crystal may be unstable against one.", "The hull is built from a list of measured and predicted phases of these elements, in the same method. Most of those were relaxed by a learned potential and then loosely by DFT, which in a few left the potential's cell as it was.", "In our tests the cohesive energies of 22 transition metals missed by 0.4 eV per atom on average, and a compound carries its elements' errors in proportion.", "The states at the Fermi level are averaged over about 0.1 eV.", "A label such as Ca1 counts that element's sites, in the structure's order.", "The formation energy is relative to fcc Ca, hcp Mg and fcc Ag.", "Our list of phases has no other structure of this formula, so none was compared."], "structure": {"cell": {"a": 3.694, "c": 11.925}, "sites": [["Ca", "1a", 0, 0, 0], ["Ca", "2g", 0, 0, 0.3079], ["Mg", "1d", 0.5, 0.5, 0.5], ["Ag", "2h", 0.5, 0.5, 0.1566]], "relaxed_in": "r²SCAN", "before_relaxation": {"source": "a calculated one from the Alexandria database", "space_group": "P4/mmm", "cell": {"a": 3.719, "c": 11.912}, "sites": [["Ca", "1a", 0, 0, 0], ["Ca", "2g", 0, 0, 0.3113], ["Mg", "1d", 0.5, 0.5, 0.5], ["Ag", "2h", 0.5, 0.5, 0.1585]]}}, "values": {"formation_energy_eV_per_atom": -0.204, "energy_above_hull_meV_per_atom": 48, "cohesive_energy_eV_per_atom": 2.49, "band_gap_eV": 0.0, "states_at_fermi_level_per_eV_per_atom": 0.8, "unenhanced_sommerfeld_coefficient_mJ_per_K2_per_mol_of_atoms": 1.89, "density_g_per_cm3": 3.68, "volume_Å3_per_atom": 27.12, "magnetic_order": "none", "dimensions_of_bonding": 3, "is_polar": false, "nearest_neighbours_Å": {"Ca–Ag": 3.17, "Ca–Mg": 3.47}, "neighbours": {"Ca1": "8 Ag at 3.21 Å and 6 Ca (2 at 3.67 and 4 at 3.69 Å)", "Ca2": "4 Ag at 3.17 Å, 4 Mg at 3.47 Å and 5 Ca (1 at 3.67 and 4 at 3.69 Å)", "Mg": "8 Ca at 3.47 Å and 4 Mg at 3.69 Å", "Ag": "8 Ca (4 at 3.17 and 4 at 3.21 Å) and 5 Ag (4 at 3.69 and 1 at 3.74 Å)"}, "lowest_mixture_of_other_formulas": [{"formula": "Ca5Ag3", "space_group": "I4/mcm", "share_of_atoms": 0.571, "formation_energy_eV_per_atom": -0.257, "structure_is_from": "the Materials Project"}, {"formula": "CaMgAg", "space_group": "Pnma", "share_of_atoms": 0.357, "formation_energy_eV_per_atom": -0.267, "structure_is_from": "OQMD"}, {"formula": "CaMg2", "space_group": "P6_3/mmc", "share_of_atoms": 0.071, "formation_energy_eV_per_atom": -0.131, "structure_is_from": "the Materials Project"}], "energy_above_that_mixture_meV_per_atom": 48}, "notes_on_the_results": {"notes": ["No lower state came from starting with parallel spins."]}, "run_times": {"relaxation_and_ground_state": ["The learned potential PET-MAD, first guess at the structure, which DFT may not use (6 atoms): 9 s on 4 vCPUs (AMD EPYC).", "r²SCAN single point, 5 runs (6 atoms): from 6 s (196 k-points, light settings) to 13 s (588 k-points) on 4 vCPUs (AMD EPYC), summing to 53 s.", "r²SCAN relaxation (6 atoms, 256 k-points, 5 steps): 17 s on 4 vCPUs (AMD EPYC).", "r²SCAN single point with band energies (6 atoms, 288 k-points, bands at 149 k-points): 19 s on 4 vCPUs (AMD EPYC).", "Together these used 6.5 vCPU-minutes."]}}